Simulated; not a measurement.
{"formula": "SrYCuSe2S", "space_group": "Cmcm", "property": "surface energy and band edges", "of": {"face": "(1 3 0)", "termination": "Cu, with SrS at 0.63 Å beneath it as cut"}, "method": {"name": "r²SCAN on a slab, with HSE06 for the band edges that are marked so", "program": "dft", "known_error": "In our tests on ten faces, ionisation energies were on average 0.4 eV off in HSE06 and 0.8 in r²SCAN, and up to 1.1 and 1.7 too low (MgO), and seven faces' affinities 0.3 and 0.4 eV off on average, and up to 0.9 and 1.2; the surface energy is untested."}, "notes": ["The cut breaks 4.3 Sr–Se (3.20 Å), 4.3 Y–Se (2.85 Å), 2.1 Cu–S (2.39 Å) and 2.1 Sr–S (3.03 Å) bonds per nm², besides 4.3 Y–Cu (3.29 Å) contacts, for the two new faces together.", "The slab is bare and stoichiometric. A learned potential (PET-OMat) chose its cut and starting positions, from which r²SCAN relaxed it, with its middle held. A reconstruction may have been missed.", "The remaining notes are on the crystal's structure and ground state.", "r²SCAN puts Cu's and Ag's filled d levels too high, so such a compound's gap is typically 0.6 to 1.1 eV too narrow, and can close."], "values": {"surface_energy_J_per_m2": 0.51, "ionisation_energy_eV": 4.27, "electron_affinity_eV": 2.91, "ionisation_energy_hse06_eV": 4.76, "electron_affinity_hse06_eV": 2.8, "gap_at_face_eV": 1.36, "tensile_surface_stress_averaged_over_directions_N_per_m": 0.8, "outer_atoms_move_out_from_slab_middle_A": {"Cu": -0.56}}, "structure": {"cell": {"a": 4.041, "b": 13.399, "c": 10.32}, "sites": [["Sr", "4c", 0, 0.2613, 0.25], ["Y", "4a", 0, 0, 0], ["Cu", "4c", 0, 0.5253, 0.25], ["Se", "8f", 0, 0.3586, 0.5661], ["S", "4c", 0, 0.9294, 0.25]], "relaxed_in": "r²SCAN", "starting_structure": "a calculated one from the Open Quantum Materials Database", "slab": {"atoms": 72, "thickness_A": 18.0, "surface_cell": {"a": 9.03, "b": 10.32, "gamma": 90.0}}}, "ground_state": {"method": "r²SCAN", "program": "dft", "energy_above_hull_meV_per_atom": 0, "magnetic_order": "none"}, "run_times": {"this_property": ["The learned potential PET-OMat, first guess at the structure, which DFT may not use (12 atoms): 9 s on 4 vCPUs (Intel Xeon).", "The learned potential PET-OMat, screening and relaxations of candidate slabs, 3 runs (at most 128 atoms): from 43 s (1 face) to 4.3 min (13 faces) on 16 vCPUs (AMD EPYC), summing to 5.9 min.", "r²SCAN relaxation in a fixed cell, 6 runs (cell with vacuum): from 23 s (48 atoms, 4 k-points, 4 steps) to 1.8 min (72 atoms, 8 k-points, 6 steps) on 16 vCPUs (AMD EPYC), summing to 4.9 min.", "r²SCAN single point, 7 runs (cell with vacuum): from 18 s (48 atoms, 4 k-points) to 61 s (72 atoms, 10 k-points) on 16 vCPUs (AMD EPYC), summing to 4.2 min.", "r²SCAN single point, 6 runs: from 14 s (12 atoms, 54 k-points) to 42 s (48 atoms, 3 k-points, cell with vacuum) on 4 vCPUs, summing to 2.9 min.", "r²SCAN single point with band energies, 3 runs (cell with vacuum): from 97 s (72 atoms, 6 k-points, bands at 12 k-points) to 3.5 min (72 atoms, 10 k-points, bands at 21 k-points) on 16 vCPUs (AMD EPYC), summing to 7.0 min.", "r²SCAN single point with band energies, 2 runs (12 atoms, bands at 1 k-point): 9 s (24 k-points) and 13 s (81 k-points) on 4 vCPUs (Intel Xeon).", "HSE06 single point with band energies (12 atoms, 81 k-points, bands at 3 k-points): 17 s on 16 vCPUs (AMD EPYC).", "HSE06 single point, 3 runs (cell with vacuum): from 96 s (48 atoms, 3 k-points) to 2.9 min (48 atoms, 4 k-points) on 16 vCPUs, summing to 6.5 min.", "Together these used 7.9 vCPU-hours.", "These runs were for 3 cuts of its faces together."]}}